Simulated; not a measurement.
{"formula": "Ag3Ga2Al4", "space_group": "P-1", "property": "orbital make-up of the electronic states", "method": {"name": "r²SCAN, with Löwdin's projections of the states", "program": "our DFT code", "known_error": "In our tests on 61 crystals, our DFT code and VASP agreed within 0.05 eV on a centre and 1 point on a share nine times in ten, but another choice of orbitals often changes a share by 10 to 60% of itself, and typically moves a centre by 0.1 eV, or by 0.3 for an early metal's d and 0.7 for a metal's p."}, "notes": ["Our DFT code projects the states on free atoms' orbitals, made orthogonal by Löwdin's method, and our own script averages over energy, so counts and shares are approximate.", "A shell's centre is the mean energy of the middle 80% of its filled states, over all its element's atoms, and its marks are the means around their 10% and 90% points. Its count includes its share of the bonds, so a formally empty shell has one too.", "Energies are from the Fermi level, and states are counted down to −12 eV, or −17 for Ga 4s, Ga 4p and Al 3p. A shell may have gaps between its marks, so its centre is a mean and needn't be a level. Weight in a distant band can pull a mark far out, and the centre too.", "Densities of states are of both spins, and are converged to about 5%, except beside narrow peaks and in dips. Those at the Fermi level are averaged over about 0.1 eV, so beside a steep edge they take in its tail.", "The rest of the states lies in shells that aren't named, such as most elements' outer s, or in no orbital, as between the atoms. Most metals' empty p shells aren't projected on, so their neighbours' counts and shares take in part of that weight."], "values": {"filled_shells": {"Ag 4d": {"electrons_per_atom": 9.7, "centre_eV": -5.77, "lower_mark_eV": -6.9, "upper_mark_eV": -4.4}, "Ga 4s": {"electrons_per_atom": 1.2, "centre_eV": -6.03, "lower_mark_eV": -10.1, "upper_mark_eV": -1.1}, "Ga 4p": {"electrons_per_atom": 2.3, "centre_eV": -4.18, "lower_mark_eV": -8.4, "upper_mark_eV": -0.8}, "Al 3p": {"electrons_per_atom": 2.2, "centre_eV": -4.47, "lower_mark_eV": -8.8, "upper_mark_eV": -0.9}}, "states_at_the_fermi_level_per_eV_per_atom": 0.31, "mean_states_per_eV_per_atom_in_ranges_from_the_fermi_level": {"−1.5 to 0 eV": 0.32, "−0.3 to 0 eV": 0.31, "0 to 0.3 eV": 0.31, "0 to 1.5 eV": 0.33}, "shares_at_the_fermi_level_percent": {"Al 3p": 35, "Ga 4p": 19, "Ga 4s": 8, "Ag 4d": 7, "the rest": 31}, "states_at_the_fermi_level_per_eV_per_atom_of_its_element": {"Ag 4d": 0.067, "Ga 4s": 0.11, "Ga 4p": 0.26, "Al 3p": 0.25}}, "structure": {"cell": {"a": 4.951, "b": 5.006, "c": 6.358, "alpha": 74.04, "beta": 84.82, "gamma": 81.24}, "sites": [["Ag", "1a", 0, 0, 0], ["Ag", "2i", 0.23, 0.1217, 0.5429], ["Ga", "2i", 0.1154, 0.5485, 0.779], ["Al", "2i", 0.3302, 0.669, 0.3328], ["Al", "2i", 0.4556, 0.2228, 0.1087]], "relaxed_in": "r²SCAN", "starting_structure": "a calculated one from the Alexandria database"}, "ground_state": {"method": "r²SCAN", "program": "our DFT code", "energy_above_hull_meV_per_atom": 82, "magnetic_order": "none"}, "notes_on_the_results": {"notes": ["Within 1.5 eV of the Fermi level the density of states, per eV and atom and averaged over about 0.1 eV, is highest (0.34) at +1.00 eV. Within 1.5 eV of the Fermi level it is lowest (0.31) at −0.30 eV."]}, "run_times": {"this_property": ["Our DFT code, r²SCAN single point with density of states (9 atoms, 336 k-points, 2,156-point k-mesh for the density of states): 35 s on 16 vCPUs (AMD EPYC)."]}}